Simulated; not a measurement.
{"formula": "MgBeSe2", "space_group": "Cm", "property": "refractive index and optical absorption", "method": {"name": "r²SCAN by independent particles, moved to HSE06's gap, without excitons, local fields, phonons or spin–orbit coupling", "program": "dft", "known_error": "In our tests on 54 crystals with direct gaps over 1.2 eV, it missed the refractive index measured below the gap by 3% on average, while Abbe numbers were about a quarter too high, and absorption near the edge was often only half the measured."}, "notes": ["The onsets share the error of HSE06's gap. In our tests on 150 semiconductors to which it gave 1 to 4 eV, HSE06 missed the measured gap by 0.3 eV on average, and was up to about 1 eV too narrow in ionic ones.", "Coordinates of k are in the reciprocal axes of the conventional cell.", "The remaining notes are on the crystal's structure and ground state.", "The gap in r²SCAN is typically 20 to 30% too narrow, by our tests."], "caution": "Some of these results are doubtful; see the notes after them.", "structure": {"cell": {"a": 12.912, "b": 3.875, "c": 6.926, "beta": 99.02}, "sites": [["Mg", "2a", 0, 0, 0], ["Mg", "2a", 0.241, 0, 0.7266], ["Be", "2a", 0.4894, 0, 0.4793], ["Be", "2a", 0.748, 0, 0.2476], ["Se", "2a", 0.2002, 0, 0.0782], ["Se", "2a", 0.4404, 0, 0.7742], ["Se", "2a", 0.6658, 0, 0.5121], ["Se", "2a", 0.9247, 0, 0.323]], "relaxed_in": "r²SCAN", "starting_structure": "a calculated one from the Alexandria database"}, "values": {"refractive_index_at_long_wavelengths": 2.23, "electronic_permittivity": 4.96, "refractive_index_at_589_nm": 2.31, "refractive_index_at_589_nm_by_polarisation": {"nearly perpendicular to the bc plane": 2.3, "along b": 2.31, "at 6° from c": 2.32}, "birefringence_at_long_wavelengths": 0.014, "birefringence_at_589_nm": 0.018, "abbe_number": 21, "onset_of_direct_absorption_at_1_per_μm_eV": 4.01, "onset_above_band_gap_eV": 0.3, "onset_of_direct_absorption_at_10_per_μm_eV": 4.94, "direct_absorption_at_589_nm_per_μm": 0, "efficiency_of_an_ideal_solar_cell_0.5_μm_thick_by_direct_absorption_percent": 0.0}, "ground_state": {"method": "r²SCAN", "program": "dft", "energy_above_hull_meV_per_atom": 60, "magnetic_order": "none"}, "notes_on_the_results": {"notes": ["Every transition is moved up by 0.36 eV, which makes the least direct gap 3.88 eV, as in HSE06. The band gap in HSE06 is 3.71 eV, and without phonons nothing is absorbed between the two.", "The transition across r²SCAN's least direct gap, at a point near k = (0.91, 0, −0.07), is weak: its Kane energy 2|p|²/m is 0.18 eV, as a mean over polarisations. The first transition at that point whose mean Kane energy is 1 eV or more lies 1.33 eV higher.", "Some polarisation reaches 1 per μm at 3.93 eV, and at 4.18 eV all of them do, a spread of 0.25 eV. The first polarisation lies along b and the last at 16° from c, 90° apart.", "Up to 11 eV, the mean ε₂, smoothed, has a peak of 12 at 6.5 eV.", "Spin–orbit coupling, which is left out, narrows the band gap by 0.08 eV, and may move the onsets by as much."]}, "run_times": {"this_property": ["HSE06 single point with band energies (8 atoms, 36 k-points, bands at 5 k-points): 15 s on 16 vCPUs (AMD EPYC).", "r²SCAN single point with independent-particle optics, 2 runs (8 atoms, 96 k-points): 14 s (1 k-point for the optics, 18 empty bands) and 6.2 min (33 empty bands) on 4 vCPUs (AMD EPYC).", "Together these used 30 vCPU-minutes."]}}